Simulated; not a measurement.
{"formula": "KNa2AsBr6", "space_group": "R3", "property": "orbital make-up of the electronic states", "method": {"name": "r²SCAN+rVV10, with Löwdin's projections of the states", "program": "our DFT code", "known_error": "In our tests on 61 crystals, our DFT code and VASP agreed within 0.05 eV on a centre and 1 point on a share nine times in ten, but another choice of orbitals often changes a share by 10 to 60% of itself, and typically moves a centre by 0.1 eV, or by 0.3 for an early metal's d and 0.7 for a metal's p."}, "notes": ["Our DFT code projects the states on free atoms' orbitals, made orthogonal by Löwdin's method, and our own script averages over energy, so counts and shares are approximate.", "A shell's centre is the mean energy of the middle 80% of its filled states, over all its element's atoms, and its marks are the means around their 10% and 90% points. Its count includes its share of the bonds, so a formally empty shell has one too.", "Energies are from the valence-band top, and states are counted down to −17 eV. A shell may have gaps between its marks, so its centre is a mean and needn't be a level. Weight in a distant band can pull a mark far out, and the centre too.", "The shares of the highest filled and the lowest empty state are means over any states that are degenerate with them. Those within 0.3 eV can differ, since a flatter band nearby can outweigh that state.", "The rest of the states lies in shells that aren't named, such as most elements' outer s, or in no orbital, as between the atoms. Most metals' empty p shells aren't projected on, so their neighbours' counts and shares take in part of that weight.", "These states are calculated without spin–orbit coupling, which would split Br 4p.", "The remaining notes are on the crystal's structure and ground state.", "The gap of a halide in r²SCAN+rVV10 is typically 25 to 35% too narrow, by our tests."], "values": {"filled_shells": {"K 3p": {"electrons_per_atom": 6.0, "centre_eV": -12.07, "lower_mark_eV": -12.1, "upper_mark_eV": -12.0}, "As 4s": {"electrons_per_atom": 2.0, "centre_eV": -9.14, "lower_mark_eV": -13.8, "upper_mark_eV": -0.6}, "As 4p": {"electrons_per_atom": 2.4, "centre_eV": null, "lower_mark_eV": null, "upper_mark_eV": -3.2}, "Br 4p": {"electrons_per_atom": 5.5, "centre_eV": -1.28, "lower_mark_eV": -3.1, "upper_mark_eV": -0.4}}, "shares_within_0.3_eV_of_the_valence_band_top_percent": {"Br 4p": 84, "As 4s": 15, "the rest": 1}, "shares_within_0.3_eV_of_the_conduction_band_bottom_percent": {"As 4p": 55, "Br 4p": 33, "the rest": 12}, "shares_of_the_highest_filled_state_percent": {"Br 4p": 85, "As 4s": 14, "the rest": 1}, "shares_of_the_lowest_empty_state_percent": {"As 4p": 54, "Br 4p": 32, "the rest": 15}}, "structure": {"cell": {"a": 7.322, "c": 19.869}, "sites": [["K", "3a", 0, 0, 0], ["Na", "3a", 0, 0, 0.1895], ["Na", "3a", 0, 0, 0.7112], ["As", "3a", 0, 0, 0.5191], ["Br", "9b", 0.0296, 0.354, 0.1096], ["Br", "9b", 0.0708, 0.7063, 0.2662]], "relaxed_in": "r²SCAN+rVV10", "starting_structure": "a calculated one from the Alexandria database"}, "ground_state": {"method": "r²SCAN+rVV10", "program": "our DFT code", "energy_above_hull_meV_per_atom": 57, "magnetic_order": "none"}, "notes_on_the_results": {"notes": ["Part of As 4p lies far down, among the s bands, which pull its lower mark down to −11.2 eV, and can pull its centre too, which comes out at −3.99 eV, so neither is given as a value.", "The highest energy at which K 3p holds most of the states is −12.03 eV, and the next band begins 2.35 eV above that."]}, "run_times": {"this_property": ["Our DFT code, r²SCAN+rVV10 single point with density of states (10 atoms, 4×4×4 k-mesh, 9×9×9 k-mesh for the density of states): 37 s on 16 vCPUs (Intel Xeon)."]}}